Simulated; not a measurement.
{"formula": "KCr(SO4)2", "space_group": "P-3", "property": "band gap and magnetic moments under pressure", "method": {"name": "r²SCAN+U (U = 1 eV on Cr), from cells of slightly less and more volume with the shape and atoms relaxed, at 0 K", "program": "dft", "known_error": "In our tests of r²SCAN on nine mostly stiff crystals without moments, the gap's dE/d ln V was on average 1.0 eV from the measured one and its dE/dP 7 meV per GPa, though a soft crystal's error per GPa can be many times that, and those tests say nothing of a magnet's slopes."}, "notes": ["The remaining notes are on the crystal's structure and ground state.", "In our tests on oxides, the gap in r²SCAN with a U missed measured ones by 0.5 eV on average, and was about as often too wide as too narrow.", "r²SCAN+U can choose the wrong magnetic order, or give one to a crystal that really has none."], "caution": "Some of these results are doubtful; see the notes after them.", "values": {"gap_slope_with_pressure_meV_per_GPa": 30.1, "gap_slope_with_log_volume_eV": -0.81, "least_direct_gap_slope_with_log_volume_eV": -0.86, "log_moment_slope_with_log_volume": 0.01, "hydrostatic_bulk_modulus_GPa": 26.8}, "structure": {"cell": {"a": 4.769, "c": 8.029}, "sites": [["K", "1a", 0, 0, 0], ["Cr", "1b", 0, 0, 0.5], ["S", "2d", "1/3", "2/3", 0.2898], ["O", "2d", "1/3", "2/3", 0.1093], ["O", "6g", 0.0594, 0.3561, 0.352]], "relaxed_in": "r²SCAN+U (U = 1 eV on Cr)", "starting_structure": "a calculated one from the Open Quantum Materials Database"}, "ground_state": {"method": "r²SCAN+U", "program": "dft", "energy_above_hull_meV_per_atom": 0, "band_gap_eV": 3.46, "magnetic_order": "ferromagnetic", "kind_of_order_is_decided_in_this_method": false}, "notes_on_the_results": {"notes": ["With 2% less and more volume (steps of 0.02 in ln V), and the shape and atoms relaxed, in the same magnetic order, the pressure changes by +0.56 and −0.51 GPa, which is a bulk modulus of 26.8 GPa. Each 1% of volume changes a by 0.15% and c by 0.71%.", "The r²SCAN+U gap changes by +16 meV when squeezed and by −16 meV when stretched, so dE/d ln V is −0.81 eV and dE/dP is 30.1 meV per GPa.", "The least direct gap changes by +17 meV when squeezed and by −17 meV when stretched, so its dE/d ln V is −0.86 eV and its dE/dP is 31.9 meV per GPa.", "The integral of the spin density's size, which is 0.26 μB per atom, changes by −0.02% when squeezed and by +0.01% when stretched, so d ln m/d ln V is 0.01. The net moment doesn't change.", "A slope of under 1 eV in the volume is within the method's error, so even its sign is unsure.", "The remaining notes are on the crystal's structure and ground state.", "The magnetic order is undecided, since the lowest states are too close to rank with confidence."]}, "run_times": {"this_property": ["r²SCAN+U relaxation in a fixed cell, 7 runs (12 atoms, 288 k-points, spin-polarised): from 11 s (1 step) to 23 s (5 steps) on 16 vCPUs (AMD EPYC), summing to 1.7 min.", "r²SCAN+U single point with band energies, 3 runs (12 atoms, 288 k-points, spin-polarised): from 11 s to 18 s (both of those: bands at 53 k-points) on 16 vCPUs (AMD EPYC), summing to 42 s.", "Together these used 39 vCPU-minutes."]}}